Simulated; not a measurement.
{"formula": "Cu5MnBr12", "space_group": "C2/m", "property": "effective masses", "method": {"name": "r²SCAN+U+rVV10 without spin–orbit coupling or phonons, as the bare bands' conductivity masses, averaged over each edge's carriers at 300 K", "program": "The DFT code and BoltzTraP2 26.3.1"}, "notes": ["The layers lie in the ab plane.", "A carrier's mass is the harmonic mean over directions.", "The distance to the next band is the least at one k-point, among the states within 0.1 eV of the edge.", "The masses are averaged over magnetic domains.", "The moments are held in their order, which a real crystal may have lost at 300 K. Another order, even of nearly the same energy, can halve or double a heavy mass.", "Values are capped at 50 mₑ. A heavier mass is only rough, and the interpolation's noise can make it far too light.", "The calculated cell is nearly 6 copies of a smaller one. That folds the bands, so the next band can be the same one, brought from another wavevector.", "These masses can depend strongly on the U, and with the same U two codes differed by a quarter in one of our tests. Real carriers in such a crystal may hop as small polarons, which are left out.", "The remaining notes are on the crystal's structure and ground state.", "r²SCAN binds monovalent Cu in halides too weakly against divalent Cu and the metal, by 0.3 to 0.5 eV for each Cu atom in our tests against measurement. So it makes the real CuCl, CuBr and CuI unstable, and halides with less Cu too stable.", "r²SCAN+U+rVV10 can choose the wrong magnetic order, or give one to a crystal that really has none."], "caution": "Some of these results are doubtful; see the notes after them.", "values": {"electron_mass_mₑ": 2.8, "electron_masses_by_direction_mₑ": {"along b": 1.1, "at 4° from c": 6.5, "at 4° from the normal to the bc plane": "over 50"}, "electron_mass_within_layers_mₑ": 2.2, "electron_density_of_states_mass_mₑ": 5.5, "effective_density_of_conduction_states_at_300_K_per_cm3": 3.3e+20, "distance_to_the_next_conduction_band_of_its_spin_eV": 0.1, "hole_mass_mₑ": 8.0, "hole_masses_by_direction_mₑ": {"at 5° from the normal to the ab plane": 4.4, "along b": 9.4, "at 5° from a": 25}, "hole_mass_within_layers_mₑ": 14, "hole_density_of_states_mass_mₑ": 6.6, "effective_density_of_valence_states_at_300_K_per_cm3": 4.3e+20, "distance_to_the_next_valence_band_of_its_spin_eV": 0.01}, "structure": {"cell": {"a": 6.993, "b": 10.593, "c": 12.481, "beta": 79.18}, "sites": [["Cu", "2a", 0, 0, 0], ["Cu", "4g", 0, 0.3336, 0], ["Cu", "4h", 0, 0.1689, 0.5], ["Mn", "2d", 0, 0.5, 0.5], ["Br", "4i", 0.1752, 0, 0.3874], ["Br", "4i", 0.4252, 0, 0.8802], ["Br", "8j", 0.1734, 0.3232, 0.3746], ["Br", "8j", 0.0771, 0.166, 0.1187]], "relaxed_in": "r²SCAN+U+rVV10 (U = 1.7 eV on Mn)", "starting_structure": "a calculated one from the Alexandria database"}, "ground_state": {"method": "r²SCAN+U+rVV10", "program": "dft", "energy_above_hull_meV_per_atom": 14, "magnetic_order": "antiferromagnetic"}, "notes_on_the_results": {"notes": ["Electrons: 1.12 mₑ along b, 6.54 at 4° from c and 63 at 4° from the normal to the bc plane, with a harmonic mean of 2.82. Within the layers the mass runs from 1.12 mₑ along b to 57 along a, with a harmonic mean of 2.19. Their density-of-states mass, with all bands and valleys, is 5.54 mₑ. At the edge's own wavevector, the next band of its spin lies 0.21 eV higher. Among the states within 0.1 eV of the edge, that vertical distance falls to about 0.10 eV.", "The gap of these bands, 0.57 eV, is well under HSE06's, 1.61, but HSE06 can overstate the gaps of such compounds, so either may be the nearer.", "The real crystal may be a metal, without these band edges.", "The remaining notes are on the crystal's structure and ground state.", "The crystal's relaxation moved far from the starting structure.", "In its magnetic order, a distortion shifts atoms by up to 0.01 Å, which is averaged out in the structure that is given.", "The crystal has moments on Cu, which has no U, and in our tests on such compounds the gap in r²SCAN+U+rVV10 was typically a third of HSE06's."], "on_the_method": {"known_error": "We have no test on magnets or on bands as narrow as its holes', whose masses depend strongly on the functional and the U, and whose real carriers often hop as small polarons."}}, "run_times": {"this_property": ["r²SCAN+U+rVV10 single point with band energies, 10 runs (36 atoms, 48 k-points, spin-polarised): from 70 s (bands at 36 k-points) to 8.4 min (bands at 160 k-points) on 16 vCPUs, summing to 40 min.", "BoltzTraP2, band interpolation and Boltzmann transport (36 atoms, 28 bands, 529 irreducible k-points): 7 s on 4 vCPUs (Intel Xeon).", "Together these used 11 vCPU-hours."]}}